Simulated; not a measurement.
{"formula": "YPO4", "space_group": "I4_1/amd", "property": "phonon spectrum", "method": {"name": "harmonic phonons by finite displacements in r²SCAN", "program": "The DFT code for the forces and phonopy 4.13 for the interpolation, with our own scripts for the force constants and sums", "known_error": "In our tests of r²SCAN on insulators without moments, the highest optical frequency at Γ, without any longitudinal shift, was typically 1.3% from the measured one (91 crystals) and the entropy at 298 K 1.2% (62), with nine in ten within about 6 and 4%, but one soft polar mode was 30% too low."}, "notes": ["The force constants are from frozen waves at 4 distinct wavevectors, on a superlattice that is at least 11 Å across.", "The LO–TO splitting is from Born charges and ε∞ found by perturbation theory with r²SCAN.", "The optical frequencies at Γ are without the shift of the longitudinal modes.", "The sums over the modes are given whether or not the crystal survives to each temperature, and leave out anharmonicity and thermal expansion.", "An instability between the calculated wavevectors could be missed, as could a weak one to a uniform strain.", "The Debye temperature is that of a Debye spectrum with the same mean frequency, and can lie far from the usual one, which rests on the sound waves.", "The dispersion's lines are in the reciprocal axes of the conventional cell, and run from Γ up to the wave that doubles the primitive cell. A point with * is interpolated, which is least sure for the lowest branches, and can make a real mode imaginary. At ζ = 0 the longitudinal modes have their shift for that direction.", "Wavevectors q are in the reciprocal axes of the conventional cell.", "The remaining notes are on the crystal's structure and ground state.", "The gap in r²SCAN is typically 20 to 30% too narrow, by our tests."], "caution": "The crystal's structure or ground state is in some doubt; see the notes after the results.", "values": {"has_imaginary_modes": false, "highest_frequency_cm-1": 1184, "optical_frequencies_at_gamma_cm-1": [116, 154, 154, 183, 206, 206, 221, 221, 230, 294, 294, 299, 310, 327, 334, 334, 412, 481, 513, 513, 550, 572, 572, 629, 650, 981, 988, 988, 994, 1019, 1019, 1056, 1057], "highest_longitudinal_frequency_at_gamma_cm-1": 1184, "frequencies_at_zone_boundary_cm-1": {"q = (0, 0, 1)": [71, 71, 145, 145, 195, 195, 207, 207, 209, 209, 213, 213, 299, 299, 301, 301, 318, 318, 361, 361, 511, 511, 520, 520, 580, 580, 646, 646, 979, 979, 983, 983, 1037, 1037, 1102, 1102], "q = (1/2, 0, 1/2)": [103, 136, 150, 159, 165, 171, 171, 197, 232, 235, 238, 255, 287, 297, 303, 307, 321, 332, 349, 387, 491, 512, 522, 545, 552, 565, 654, 673, 981, 981, 996, 1012, 1014, 1016, 1053, 1160], "q = (1/2, 1/2, 0)": [128, 128, 152, 152, 181, 181, 190, 190, 206, 206, 227, 227, 295, 295, 307, 307, 312, 312, 371, 371, 520, 520, 539, 539, 558, 558, 646, 646, 982, 982, 1000, 1000, 1060, 1060, 1081, 1081]}, "dispersion_cm-1": {"(ζ, 0, 0)": {"ζ = 0": [0, 0, 0, 116, 154, 154, 183, 206, 206, 221, 230, 288, 294, 294, 299, 310, 327, 334, 363, 412, 481, 513, 531, 550, 572, 572, 629, 650, 981, 988, 994, 1019, 1019, 1056, 1057, 1118], "ζ = 1/2*": [52, 108, 153, 160, 166, 179, 179, 188, 210, 218, 219, 249, 288, 296, 297, 313, 316, 322, 351, 389, 506, 516, 529, 542, 560, 578, 640, 653, 980, 984, 986, 1013, 1027, 1053, 1075, 1109], "ζ = 1": [71, 71, 145, 145, 195, 195, 207, 207, 209, 209, 213, 213, 299, 299, 301, 301, 318, 318, 361, 361, 511, 511, 520, 520, 580, 580, 646, 646, 979, 979, 983, 983, 1037, 1037, 1102, 1102]}, "(ζ, ζ, 0)": {"ζ = 0": [0, 0, 0, 116, 154, 154, 183, 206, 206, 221, 230, 288, 294, 294, 299, 310, 327, 334, 363, 412, 481, 513, 531, 550, 572, 572, 629, 650, 981, 988, 994, 1019, 1019, 1056, 1057, 1118], "ζ = 1/4*": [80, 89, 104, 139, 160, 164, 180, 207, 208, 215, 224, 267, 285, 292, 302, 308, 327, 337, 347, 400, 497, 524, 539, 540, 558, 570, 637, 649, 978, 989, 991, 1011, 1041, 1057, 1060, 1109], "ζ = 1/2": [128, 128, 152, 152, 181, 181, 190, 190, 206, 206, 227, 227, 295, 295, 307, 307, 312, 312, 371, 371, 520, 520, 539, 539, 558, 558, 646, 646, 982, 982, 1000, 1000, 1060, 1060, 1081, 1081]}, "(0, 0, ζ)": {"ζ = 0": [0, 0, 0, 116, 154, 154, 183, 206, 206, 221, 221, 230, 294, 294, 310, 327, 334, 334, 412, 425, 481, 513, 513, 550, 572, 572, 650, 659, 981, 988, 988, 994, 1019, 1019, 1056, 1184], "ζ = 1/2*": [100, 100, 133, 133, 146, 175, 175, 211, 217, 237, 239, 239, 289, 303, 303, 321, 337, 337, 337, 395, 493, 517, 517, 518, 563, 563, 655, 671, 986, 987, 994, 994, 1015, 1015, 1044, 1172], "ζ = 1": [71, 71, 145, 145, 195, 195, 207, 207, 209, 209, 213, 213, 299, 299, 301, 301, 318, 318, 361, 361, 511, 511, 520, 520, 580, 580, 646, 646, 979, 979, 983, 983, 1037, 1037, 1102, 1102]}}, "density_of_states": {"bin_width_cm-1": 100, "percent_of_modes": [2, 19, 18, 16, 2, 15, 6, 0, 0, 8, 11, 3]}, "mean_frequency_cm-1": 485, "mean_frequency_by_element_cm-1": {"Y": 200, "P": 651, "O": 515}, "debye_temperature_of_the_mean_frequency_K": 931, "widest_gap_cm-1": 301, "branch_groups": [{"branches": 20, "range_cm-1": [0, 425], "kinetic_energy_percent": {"O": 60, "Y": 30, "P": 10}}, {"branches": 6, "range_cm-1": [481, 580], "kinetic_energy_percent": {"O": 83, "P": 16}}, {"branches": 2, "range_cm-1": [629, 673], "kinetic_energy_percent": {"O": 73, "P": 26}}, {"branches": 8, "range_cm-1": [974, 1184], "kinetic_energy_percent": {"O": 69, "P": 31}}], "zero_point_energy_meV_per_atom": 90.2, "vibrational_free_energy_meV_per_atom": {"50 K": 90, "100 K": 89, "200 K": 83, "298 K": 70, "600 K": -1, "1000 K": -147}, "vibrational_entropy_J_per_K_mol_atoms": {"50 K": 0.6, "100 K": 3.2, "200 K": 9.7, "298 K": 15.5, "600 K": 29.0, "1000 K": 40.6}, "isochoric_heat_capacity_J_per_K_mol_atoms": {"50 K": 1.7, "100 K": 6.3, "200 K": 12.7, "298 K": 16.4, "600 K": 21.6, "1000 K": 23.6}, "isochoric_specific_heat_at_298_K_J_per_g_K": 0.535, "mean_on_site_force_constant_N_per_m": {"Y": 252, "P": 1010, "O": 341}, "rms_displacement_along_one_axis_at_298_K_Å": {"Y": 0.062, "P": 0.06, "O": 0.082}, "rms_displacement_along_one_axis_at_0_K_Å": {"Y": 0.034, "P": 0.038, "O": 0.055}, "rms_displacement_by_axis_at_298_K_Å": {"Y": {"c": 0.053, "perpendicular to c": 0.066}, "P": {"c": 0.05, "perpendicular to c": 0.064}, "O": {"c": 0.07, "perpendicular to c": 0.087}}}, "measured": ["The measured heat capacity is 16.54 J/(K·mol of atoms) (quoted by Rustad, arXiv:1107.4261, 2011).", "The measured standard entropy is 15.64 J/(K·mol of atoms), at 298.15 K (quoted by Rustad, arXiv:1107.4261, 2011).", "The measured highest Raman-active phonon that isn't an LO mode is 1058 cm⁻¹, by Raman scattering (quoted by Errandonea et al., arXiv:1201.5249, 2012).", "A measured heat capacity is at constant pressure, and so tends to lie above one at constant volume. It also includes any share of the spins and of the conduction electrons.", "A measured entropy includes any share of the spins and of the conduction electrons, and what expansion adds, which a value at a fixed volume leaves out.", "A measured frequency includes anharmonicity, which a harmonic one leaves out, and a mode that the measurement doesn't see can lie higher.", "Measured: heat capacity 103.81 J/(mol K), or 17.302 J/(K·mol of atoms) (298 K).", "Measured: heat capacity 103.81 J/(mol K) (298 K).", "Measured: highest zone-centre phonon 1058 cm⁻¹ (Raman).", "Measured: highest zone-centre phonon 1056 cm⁻¹ (295 K, micro-Raman).", "Measured: standard entropy 93.84 J/(mol K) (298.15 K, experimental value quoted from Gavrichev et al. 2010)."], "structure": {"origin_choice": 2, "cell": {"a": 6.904, "c": 6.026}, "sites": [["Y", "4a", 0, 0.75, 0.125], ["P", "4b", 0, 0.25, 0.375], ["O", "16h", 0, 0.0754, 0.2157]], "relaxed_in": "r²SCAN", "starting_structure": "a measured one from the Crystallography Open Database"}, "ground_state": {"method": "r²SCAN", "program": "dft", "energy_above_hull_meV_per_atom": 0, "magnetic_order": "none"}, "notes_on_the_results": {"notes": ["The zone's boundary is listed only where a wave doubles the cell. The softest mode there has 59% of its kinetic energy on Y, 27% on O and 14% on P, and moves the atoms mostly perpendicular to c. Y moves furthest.", "The remaining notes are on the crystal's structure and ground state.", "Learned potentials relaxed some other structures of this formula and put them higher, and DFT didn't calculate them, so one may still be lower."]}, "run_times": {"this_property": ["r²SCAN single point, 28 runs: from 7 s (12 atoms, 4×4×4 k-mesh) to 41 s (24 atoms, 32 k-points) on 4 vCPUs (Intel Xeon), summing to 11 min.", "r²SCAN DFPT permittivity and Born charges with their ground state (12 atoms, 4×4×4 k-mesh, further k-points of its own for the field's response): 10 s on 4 vCPUs (Intel Xeon).", "phonopy, phonon spectrum and thermal properties from given force constants (12 atoms): 3 s on 4 vCPUs (AMD EPYC).", "phonopy, phonon density of states from given force constants (12 atoms): 2 s on 4 vCPUs (AMD EPYC).", "phonopy, phonon dispersion from given force constants (12 atoms): 1 s on 4 vCPUs (AMD EPYC).", "Together these used 43 vCPU-minutes."]}}